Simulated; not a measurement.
{"formula": "Co2Sc3B2N3", "space_group": "I4/mmm", "property": "Bader charges", "method": {"name": "r²SCAN, with Bader's analysis of the density", "program": "our DFT code", "known_error": "In our tests on over 100 crystals, our DFT code's and VASP's mean charges of an element differed by 0.01 e in the median, and by about 0.3 e at most, in perchlorates, where our DFT code's match a calculation with all the electrons."}, "notes": ["Sites are numbered by element in the order of the structure's list, and are given only where an element's atoms differ by 0.05 e or more.", "A Bader charge is not an oxidation state: in a salt it's usually smaller, and in an alloy it also counts how the atoms share the space.", "Our own script averages the atoms' charges, and gives any maximum of the density on a bond between two like atoms of a non-metal or metalloid to those atoms.", "Electrons between the atoms, as in an electride, count as an atom's unless the density has a maximum there."], "caution": "The crystal's structure or ground state is in some doubt; see the notes after the results.", "values": {"mean_charges_e": {"Co": -0.17, "Sc": 1.86, "B": 0.4, "N": -2.02}, "charges_of_unlike_sites_e": {"N1": -1.88, "N2": -2.08}, "mean_basin_volumes_Å3": {"Co": 10.9, "Sc": 9.0, "B": 6.2, "N": 13.8}}, "structure": {"cell": {"a": 3.272, "c": 19.143}, "sites": [["Co", "4d", 0, 0.5, 0.25], ["Sc", "2a", 0, 0, 0], ["Sc", "4e", 0, 0, 0.3828], ["B", "4e", 0, 0, 0.1888], ["N", "2b", 0, 0, 0.5], ["N", "4e", 0, 0, 0.1115]], "relaxed_in": "r²SCAN", "starting_structure": "a calculated one from the Alexandria database"}, "ground_state": {"method": "r²SCAN", "program": "our DFT code", "energy_above_hull_meV_per_atom": 64, "magnetic_order": "ferromagnetic", "kind_of_order_is_decided_in_this_method": false}, "notes_on_the_results": {"notes": ["The remaining notes are on the crystal's structure and ground state.", "The magnetic order is undecided, since the lowest states are too close to rank with confidence. DFT often gives a metal weak moments that the real one lacks, so this one's may not be real."]}, "run_times": {"this_property": ["Our DFT code, r²SCAN single point with Bader charges (10 atoms, 1,024 k-points, spin-polarised): 34 s on 16 vCPUs (AMD EPYC)."]}}